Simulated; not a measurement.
{"material": "amorphous SiO₂/largely crystalline HfO₂ with an oxide layer of 75% Dy and 25% Ce", "family": "dipole layers between amorphous silica and largely crystalline hafnia", "design": {"dopant": "Ce", "codopant": "Dy", "share": 75}, "added_cations_1e14_per_cm2": {"Ce": 1.81, "Dy": 5.44}, "method": "Learned potentials made this structure. NEP89 quenched the two films, and PET-MAD relaxed them, and then, with every mass set to 25 u, melted the middle of the stack at 5000 K, held it at 3200 K for 4.5 ps, cooled it to 1400 K in 9 ps and then to 100 K, and relaxed it. r²SCAN in our DFT code at 500 eV (PAW, Γ point, dipole correction) then relaxed it for up to 12 steps, towards 0.12 eV/Å. Atoms tagged 0 stayed where the potentials put them, and those tagged 2 moved as one body. The undoped stacks' and crystalline oxides' values were calculated beforehand in our DFT code, with the same PAW files. A threshold shift is the vacuum step of a blank, which is the same stack with a layer of HfO₂, less this stack's. The learned potential is poor for open 4f shells, so it melted Y in place of Dy, and only the DFT relaxation tells the two apart. There Dy is trivalent, with its 4f electrons held in the core, so their levels are left out of the gap.", "check_against_measurements": "This method missed its check: for six elements, differences between mean shifts were 0.32 V off, where 0.25 was allowed and predicting no change gives 0.44. That supports a large change's direction, and not its size. The other quantities are unchecked. No measured shift was compared for Ce. Measured with Dy alone, in other stacks: about −0.25 V from a 1 nm cap, of which an unknown share reached the interface (Van Elshocht et al., Journal of Vacuum Science and Technology B 27, 209, 2009).", "limits": "There is no silicon channel, gate metal or fixed charge, and the layer was put at the interface by hand. The potentials have no explicit long-range electrostatics. PET-MAD's energies favour large dipoles more than r²SCAN's do, so it probably exaggerates differences between layers. The slab's free faces can set its gap. The melt's height is fixed by an assumed volume for each oxide, which the added thickness mostly repeats.", "note": "This is one small glass. Its step scatters from glass to glass by 0.6 to 1.2 V, depending on the layer, so only the mean of many is a prediction. A state's shares are as our DFT code divides it among the atoms, and another division would give other shares.", "caution": "Some of these results are doubtful; see the notes after them.", "zero_of_the_shifts": "The blank only adds HfO₂ to HfO₂, which should shift nothing, yet its vacuum step lies 0.26 ± 0.05 V from that of the stack with no layer, for an unknown cause. So the zero of these shifts is unsure by about that much, and those from the blank were mostly more negative than the measured ones.", "threshold_shift_of_all_cells_V": {"mean": -0.515, "standard_error": 0.065, "cells": 123, "mean_from_the_stack_with_no_layer": -0.246}, "r2SCAN": {"vacuum_step_hafnia_less_silica_eV": -2.078, "slab_gap_eV": 1.282, "highest_filled_state_shares": {"Si": 0.04, "O": 0.95, "Hf": 0.0, "Dy": 0.01, "Ce": 0.0}, "lowest_empty_state_shares": {"Si": 0.0, "O": 0.04, "Hf": 0.0, "Dy": 0.0, "Ce": 0.96}, "threshold_shift_V": 0.161, "largest_force_left_eV_per_angstrom": 0.347, "dopants": {"Ce": {"effective_coordination_number": 5.02, "oxygen_bond_angstrom": 2.255, "share_of_its_oxygens_on_Si": 0.22, "share_of_its_oxygens_on_Hf": 0.44}, "Dy": {"effective_coordination_number": 5.54, "oxygen_bond_angstrom": 2.261, "share_of_its_oxygens_on_Si": 0.46, "share_of_its_oxygens_on_Hf": 0.5}}, "Si_O_Si_bridges": 41, "oxygens_on_one_Si": 14, "O_O_bonds": 0}, "structure_from_the_learned_potentials": {"cell_angstrom": [10.5, 10.5, 29.0], "elements": "Si Si O O Si O Si O O O O O Si O O O Si O O O O Si O O Si O O O O O Si O O O O O O Si O O Si O O O Si O O O O O O Si O Si O O O Si O Si Si O Si Si Si Si Si O Si O Si O O O O Hf O Hf O O Hf O O Hf Hf Hf O Hf Hf O Hf O O O O O O O O Hf Hf O O O Hf Hf O Hf O O O O O Hf O O Hf Hf O O O Hf O O O O O Hf O O O Hf Hf O O O O Hf Hf Hf O O O O Dy O O O Ce O Ce O Dy O O O O Dy O Dy Dy O O O Dy", "tags": "111011001010100101001111001110011000111011100111001000000111101000000110222122221111121121111222212122212212221121122211112111211122212211212121111111111111111111111", "positions_angstrom": [[10.246, 9.111, 10.637], [7.792, 4.807, 13.121], [9.684, 7.766, 9.919], [8.092, 8.083, 7.786], [0.271, 3.03, 9.085], [7.171, 6.291, 13.418], [3.524, 4.917, 7.812], [3.116, 3.634, 6.867], [1.216, 9.655, 9.977], [4.098, 6.416, 5.32], [4.649, 2.516, 11.78], [0.769, 2.7, 5.891], [0.295, 5.932, 16.517], [2.774, 8.664, 6.29], [2.64, 6.227, 7.453], [7.861, 1.838, 9.518], [5.498, 5.743, 5.952], [0.507, 4.447, 9.758], [1.29, 6.825, 5.364], [4.812, 10.078, 5.884], [3.442, 8.367, 10.466], [5.27, 4.019, 11.984], [8.785, 4.239, 14.229], [3.616, 0.395, 10.768], [6.309, 0.128, 6.078], [5.06, 5.32, 7.458], [4.994, 7.625, 12.586], [4.013, 4.812, 12.596], [3.352, 4.677, 9.396], [6.863, 2.955, 7.521], [2.055, 2.389, 6.847], [5.211, 1.876, 9.34], [2.38, 6.87, 12.431], [10.346, 6.828, 7.705], [1.585, 2.335, 8.405], [8.13, 5.674, 8.799], [8.954, 10.165, 10.567], [8.019, 0.954, 10.817], [6.449, 0.604, 11.267], [6.619, 6.899, 5.896], [10.469, 2.074, 11.903], [10.477, 1.948, 10.294], [7.018, 7.048, 10.92], [3.594, 10.123, 8.319], [2.75, 7.057, 6.059], [8.388, 4.896, 11.568], [6.042, 4.618, 10.636], [7.297, 8.89, 13.003], [6.418, 1.572, 5.319], [9.166, 7.465, 5.464], [8.743, 1.789, 12.065], [3.431, 10.082, 6.712], [10.021, 4.987, 5.954], [7.791, 7.989, 6.179], [2.642, 0.963, 6.349], [6.151, 4.342, 5.345], [6.517, 0.387, 7.663], [3.477, 8.044, 12.079], [10.314, 8.809, 12.206], [2.887, 9.764, 9.801], [4.978, 1.271, 10.811], [9.66, 3.036, 7.874], [7.406, 5.533, 10.386], [9.029, 7.041, 8.625], [10.364, 6.546, 6.094], [6.956, 3.012, 5.888], [6.589, 1.735, 8.548], [8.534, 3.008, 5.492], [9.867, 3.431, 6.299], [10.271, 4.395, 16.656], [6.653, 7.532, 12.47], [7.341, 9.453, 5.626], [6.143, 7.355, 23.675], [8.535, 9.104, 21.668], [3.335, 0.354, 23.623], [3.271, 5.663, 19.525], [5.814, 2.105, 21.864], [9.952, 0.351, 22.153], [6.142, 0.355, 23.675], [3.286, 9.106, 21.666], [3.148, 8.809, 19.491], [7.084, 3.514, 16.662], [7.086, 1.223, 19.068], [8.746, 2.147, 19.486], [9.07, 8.101, 16.369], [7.286, 9.104, 23.253], [4.824, 2.394, 17.858], [1.716, 3.489, 16.831], [4.701, 7.355, 22.148], [4.588, 3.869, 20.018], [5.82, 7.322, 17.594], [3.102, 3.505, 15.385], [5.692, 0.064, 16.4], [5.814, 5.604, 21.863], [3.285, 2.106, 21.666], [0.893, 0.351, 23.679], [3.285, 5.608, 21.666], [3.036, 9.307, 13.002], [8.583, 3.856, 23.627], [8.789, 5.534, 19.52], [2.038, 5.602, 23.253], [6.142, 3.856, 23.677], [0.563, 9.103, 21.865], [4.525, 7.316, 20.02], [7.288, 5.604, 23.254], [2.038, 2.102, 23.253], [7.48, 3.826, 19.657], [7.287, 2.104, 23.254], [0.893, 3.853, 23.681], [3.334, 3.854, 23.622], [6.666, 8.788, 18.699], [7.241, 7.774, 16.24], [8.535, 2.106, 21.669], [5.791, 10.455, 18.392], [6.443, 3.824, 13.134], [3.335, 7.355, 23.624], [9.95, 7.352, 22.154], [4.702, 3.856, 22.149], [0.601, 2.238, 15.533], [9.914, 3.922, 19.97], [2.128, 1.719, 17.833], [8.907, 2.97, 15.833], [0.563, 5.603, 21.867], [9.829, 9.541, 15.153], [7.159, 5.928, 18.378], [9.654, 7.281, 20.122], [0.562, 2.103, 21.868], [3.417, 2.262, 19.303], [1.998, 7.166, 19.41], [4.181, 8.858, 17.768], [0.894, 7.352, 23.678], [2.039, 9.101, 23.252], [9.951, 3.852, 22.154], [2.588, 7.74, 15.14], [8.584, 7.355, 23.628], [8.584, 0.353, 23.626], [4.226, 0.315, 19.802], [10.207, 9.102, 19.505], [4.702, 0.356, 22.15], [6.029, 4.072, 18.354], [5.813, 9.105, 21.863], [9.821, 0.456, 20.081], [8.535, 5.607, 21.668], [4.91, 7.14, 15.712], [5.751, 2.006, 15.553], [2.291, 4.001, 18.817], [0.399, 0.837, 12.89], [4.245, 1.029, 14.319], [4.071, 9.22, 15.3], [9.476, 1.978, 17.604], [2.31, 1.683, 13.978], [9.445, 9.469, 17.772], [2.112, 4.952, 11.071], [1.448, 9.705, 18.799], [1.886, 5.61, 16.54], [2.011, 10.364, 15.3], [4.624, 5.554, 17.963], [1.062, 8.603, 13.927], [7.895, 1.491, 14.926], [0.561, 0.408, 16.915], [8.702, 10.404, 13.53], [10.38, 6.887, 15.263], [9.91, 6.649, 17.704], [1.017, 3.232, 12.37], [3.493, 5.826, 14.768]]}, "structure_after_r2SCAN": {"cell_angstrom": [10.5, 10.5, 29.0], "elements": "Si Si O O Si O Si O O O O O Si O O O Si O O O O Si O O Si O O O O O Si O O O O O O Si O O Si O O O Si O O O O O O Si O Si O O O Si O Si Si O Si Si Si Si Si O Si O Si O O O O Hf O Hf O O Hf O O Hf Hf Hf O Hf Hf O Hf O O O O O O O O Hf Hf O O O Hf Hf O Hf O O O O O Hf O O Hf Hf O O O Hf O O O O O Hf O O O Hf Hf O O O O Hf Hf Hf O O O O Dy O O O Ce O Ce O Dy O O O O Dy O Dy Dy O O O Dy", "tags": "111011001010100101001111001110011000111011100111001000000111101000000110222122221111121121111222212122212212221121122211112111211122212211212121111111111111111111111", "positions_angstrom": [[10.343, 9.025, 10.65], [7.91, 4.597, 13.007], [9.688, 7.758, 9.904], [8.092, 8.083, 7.786], [0.268, 3.016, 9.07], [7.156, 6.03, 13.295], [3.524, 4.917, 7.812], [3.116, 3.634, 6.867], [1.302, 9.568, 9.992], [4.098, 6.416, 5.32], [4.636, 2.449, 11.785], [0.769, 2.7, 5.891], [0.877, 5.325, 16.184], [2.774, 8.664, 6.29], [2.64, 6.227, 7.453], [7.873, 1.746, 9.514], [5.498, 5.743, 5.952], [0.514, 4.419, 9.764], [1.29, 6.825, 5.364], [4.812, 10.078, 5.884], [3.698, 8.35, 10.235], [5.368, 3.91, 11.976], [8.981, 4.072, 14.056], [3.63, 0.372, 10.786], [6.309, 0.128, 6.078], [5.06, 5.32, 7.458], [5.081, 7.517, 12.43], [4.215, 4.771, 12.662], [3.398, 4.619, 9.383], [6.863, 2.955, 7.521], [2.055, 2.389, 6.847], [5.218, 1.87, 9.351], [2.407, 6.783, 11.931], [10.346, 6.828, 7.705], [1.585, 2.335, 8.405], [8.13, 5.674, 8.799], [9.023, 10.092, 10.752], [8.071, 0.919, 10.851], [6.482, 0.562, 11.271], [6.619, 6.899, 5.896], [10.533, 1.972, 11.824], [10.453, 1.886, 10.215], [7.107, 6.938, 10.86], [3.594, 10.123, 8.319], [2.75, 7.057, 6.059], [8.464, 4.748, 11.461], [6.104, 4.497, 10.616], [7.352, 8.667, 13.022], [6.418, 1.572, 5.319], [9.166, 7.465, 5.464], [8.827, 1.753, 12.063], [3.431, 10.082, 6.712], [10.021, 4.987, 5.954], [7.791, 7.989, 6.179], [2.642, 0.963, 6.349], [6.151, 4.342, 5.345], [6.517, 0.387, 7.663], [3.606, 7.867, 11.793], [10.481, 8.599, 12.183], [2.953, 9.716, 9.767], [5.027, 1.22, 10.804], [9.66, 3.036, 7.874], [7.458, 5.424, 10.33], [9.029, 7.041, 8.625], [10.364, 6.546, 6.094], [6.956, 3.012, 5.888], [6.589, 1.735, 8.548], [8.534, 3.008, 5.492], [9.867, 3.431, 6.299], [10.991, 3.778, 15.984], [6.724, 7.347, 12.402], [7.341, 9.453, 5.626], [6.816, 6.928, 23.332], [9.209, 8.676, 21.325], [4.009, -0.073, 23.28], [3.826, 5.266, 19.166], [6.488, 1.677, 21.521], [10.626, -0.076, 21.81], [6.816, -0.072, 23.332], [3.959, 8.678, 21.323], [3.827, 8.453, 19.182], [7.453, 3.235, 16.336], [7.776, 0.783, 18.698], [9.427, 1.698, 19.116], [9.637, 7.544, 16.171], [7.96, 8.676, 22.91], [5.446, 1.919, 17.636], [2.46, 2.967, 16.476], [5.374, 6.927, 21.806], [5.2, 3.493, 19.698], [6.41, 6.968, 17.43], [4.055, 3.107, 15.339], [6.169, -0.24, 16.002], [6.488, 5.176, 21.52], [3.958, 1.678, 21.323], [1.567, -0.076, 23.336], [3.958, 5.18, 21.323], [3.08, 9.126, 12.694], [9.257, 3.428, 23.284], [9.412, 5.1, 19.206], [2.712, 5.174, 22.91], [6.816, 3.428, 23.334], [1.237, 8.676, 21.522], [5.187, 6.881, 19.623], [7.961, 5.176, 22.911], [2.712, 1.675, 22.91], [8.168, 3.346, 19.219], [7.961, 1.676, 22.911], [1.566, 3.425, 23.338], [4.007, 3.427, 23.278], [7.314, 8.513, 18.275], [7.904, 6.931, 16.088], [9.208, 1.678, 21.326], [6.373, 10.168, 17.98], [6.58, 3.568, 13.065], [4.008, 6.928, 23.282], [10.624, 6.925, 21.811], [5.375, 3.428, 21.806], [1.593, 1.638, 15.183], [10.568, 3.486, 19.65], [2.739, 1.254, 17.59], [9.204, 2.698, 15.564], [1.236, 5.175, 21.524], [10.163, 9.034, 14.911], [7.61, 5.551, 18.381], [10.333, 6.834, 19.775], [1.236, 1.675, 21.525], [4.008, 1.831, 19.043], [2.611, 6.815, 19.138], [4.793, 8.545, 17.472], [1.568, 6.925, 23.335], [2.713, 8.674, 22.909], [10.624, 3.425, 21.811], [3.218, 7.161, 14.612], [9.258, 6.927, 23.285], [9.258, -0.074, 23.283], [4.902, -0.095, 19.525], [10.983, 8.646, 19.261], [5.376, -0.072, 21.807], [6.582, 3.701, 18.108], [6.487, 8.678, 21.52], [10.52, 0.029, 19.725], [9.208, 5.179, 21.325], [5.548, 7.005, 15.534], [6.033, 1.734, 15.197], [2.922, 3.554, 18.515], [0.512, 0.637, 12.644], [4.594, 0.567, 13.995], [4.55, 8.82, 14.984], [10.059, 1.615, 17.181], [2.653, 0.945, 13.429], [10.194, 8.87, 17.533], [2.166, 4.76, 11.07], [2.165, 9.349, 18.51], [2.476, 5.148, 16.343], [2.419, 9.657, 15.072], [5.142, 5.158, 17.545], [1.408, 8.009, 13.749], [8.343, 1.191, 14.699], [1.155, -0.037, 16.652], [9.021, 10.0, 13.351], [10.958, 6.394, 15.039], [10.408, 5.86, 17.399], [1.132, 3.061, 12.285], [4.304, 5.368, 14.89]]}, "notes_on_the_results": {"known_limit": "Where our DFT code holds a lanthanide's 4f shell in the core, it uses pslibrary's PAW files with an added f projector. That projector was set by agreement with VASP, so a repeat in VASP isn't wholly independent. "}, "run_times": ["melt and quench of 2 cells with the learned potential PET-MAD, 64 runs (165 atoms): 2,135 to 6,013 s each on 4 vCPUs (AMD EPYC, Intel Xeon).", "r²SCAN relaxation in our DFT code, 128 runs (165 atoms): 300 to 4,334 s each on 16 vCPUs (AMD EPYC, Intel Xeon).", "HSE06 single point in our DFT code, 4 runs (165 atoms): 596 to 1,143 s each on 16 vCPUs (AMD EPYC, Intel Xeon)."]}